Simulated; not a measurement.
{"formula": "FrTl2NbS4", "space_group": "I-42m", "property": "spin–orbit splittings at the band edges", "method": {"name": "r²SCAN with spin–orbit coupling", "program": "dft", "known_error": "In our tests on 11 semiconductors with no atom heavier than tellurium, r²SCAN's split-off energies were typically 5% under the measured ones (in Carrier and Wei, arXiv:cond-mat/0403409), while its gaps are usually too narrow, and its spin splittings have had only one test against measurement (Sakano et al., arXiv:1205.3005)."}, "notes": ["The bands, and so the gap, were made self-consistent with spin–orbit coupling, with no atom moved.", "Coordinates of k are in the reciprocal axes of the conventional cell.", "The remaining notes are on the crystal's structure and ground state.", "Nearly all the compounds of Fr from which the hull is built are copies of like elements' compounds, so a missing competing phase is likelier than usual.", "The gap in r²SCAN+rVV10 is typically 20 to 30% too narrow, by our tests.", "With spin–orbit coupling a gap in r²SCAN+rVV10 is usually too narrow, so it needn't be nearer the real one than the gap without."], "values": {"r²SCAN_gap_without_the_coupling_eV": 2.74, "r²SCAN_gap_with_the_coupling_eV": 2.58, "valence_top_at": "near k = (0.49, 0.49, 0.01)", "conduction_bottom_at": "near k = (0.78, 0.22, 0)", "valence_spin_splitting_meV": 4, "valence_spin_splitting_coefficient_α_eV_Å": 0.22, "conduction_spin_splitting_meV": 280}, "structure": {"cell": {"a": 7.702, "c": 8.455}, "sites": [["Fr", "2a", 0, 0, 0], ["Tl", "4c", 0, 0.5, 0], ["Nb", "2b", 0, 0, 0.5], ["S", "8i", 0.1753, 0.1753, 0.3514]], "relaxed_in": "r²SCAN+rVV10", "starting_structure": "a guess, made by putting other elements into another crystal's structure, with its cell estimated from like compounds, by learned potentials and a fit to DFT's volumes"}, "ground_state": {"method": "r²SCAN+rVV10", "program": "dft", "energy_above_hull_meV_per_atom": 24, "magnetic_order": "none"}, "notes_on_the_results": {"notes": ["Without the coupling, neither edge is a threefold level that lies clear of the other bands, so no split-off energy is given.", "Spins at the valence edge: the band's two branches lie 4.0 meV apart. The edge lies 0.010 Å⁻¹ from the zone-boundary point k = (0.5, 0.5, 0), where time reversal makes them meet, and under 1 meV higher than the band there. Near that point they part by 2αk, with a linear coefficient α of 0.22 eV Å along [1 1 0] and next to nothing across it. The spins keep mostly to one axis, along [1 −1 0]. Their component along it makes up 100% of their squared length, with each direction of k weighted by its splitting squared. The points that are equivalent to it, or nearly, have other axes, and over them all the share is 50%. Rashba's pattern makes up 57% of the spins' squared length, with the same weights.", "Spins at the conduction edge: the band's two branches lie 279 meV apart. The edge is a valley away from the k-points at which time reversal makes them meet, so it has no linear coefficient. Of such points the band comes nearest to the edge at the zone-boundary point k = (0.5, 0.5, 0), 41 meV higher, near which its branches part by 2αk, with α of 0.36 eV Å across [0 0 1] and next to nothing along it."]}, "run_times": {"this_property": ["r²SCAN single point, 2 runs (8 atoms): 16 s (45 k-points) and 32 s (192 k-points) on 4 vCPUs (Intel Xeon).", "r²SCAN single point with band energies, 2 runs (8 atoms, 45 k-points): 22 s (bands at 34 k-points) and 23 s (bands at 10 k-points) on 4 vCPUs (Intel Xeon).", "r²SCAN+SOC single point with band energies (8 atoms, 45 k-points, with a search for the band edges over many further k-points): 1.9 min on 16 vCPUs (Intel Xeon).", "Together these used 37 vCPU-minutes."]}}